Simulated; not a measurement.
{"formula": "K4ICl3", "space_group": "Cmmm", "property": "relaxed structure and formation energy", "method": {"name": "r²SCAN+rVV10", "program": "dft"}, "notes": ["A learned potential took the relaxation's first steps, and DFT finished it. No distortion of lower symmetry was looked for, except any that an order of spins or orbitals brings, so the crystal may be unstable against one.", "The values with spin–orbit coupling rest on a further run, with no atom moved. All the others leave it out.", "The hull is built from a list of measured and predicted phases of these elements, in the same method. Most of those were relaxed by a learned potential and then loosely by DFT, which in a few left the potential's cell as it was.", "A label such as K1 counts that element's sites, in the structure's order.", "The formation energy is relative to bcc K, solid I₂ and Cl₂ molecules.", "Our list of phases has no other structure of this formula, so none was compared.", "The gap of a halide in r²SCAN+rVV10 is typically 25 to 35% too narrow, by our tests.", "With spin–orbit coupling a gap in r²SCAN+rVV10 is usually too narrow, so it needn't be nearer the real one than the gap without."], "structure": {"cell": {"a": 9.117, "b": 12.893, "c": 4.556}, "sites": [["K", "4g", 0.2294, 0, 0], ["K", "4j", 0, 0.2402, 0.5], ["I", "2c", 0.5, 0, 0.5], ["Cl", "2d", 0, 0, 0.5], ["Cl", "4e", 0.25, 0.25, 0]], "relaxed_in": "r²SCAN+rVV10", "before_relaxation": {"source": "a calculated one from the Alexandria database", "space_group": "Cmmm", "cell": {"a": 9.368, "b": 13.191, "c": 4.645}, "sites": [["K", "4g", 0.2309, 0, 0], ["K", "4j", 0, 0.2408, 0.5], ["I", "2c", 0.5, 0, 0.5], ["Cl", "2d", 0, 0, 0.5], ["Cl", "4e", 0.25, 0.25, 0]]}}, "values": {"formation_energy_eV_per_atom": -2.114, "energy_above_hull_meV_per_atom": 26, "cohesive_energy_eV_per_atom": 3.25, "band_gap_eV": 4.65, "gap_is_direct": true, "least_direct_gap_eV": 4.65, "density_g_per_cm3": 2.42, "volume_Å3_per_atom": 33.47, "magnetic_order": "none", "formation_energy_with_spin_orbit_eV_per_atom": -2.11, "band_gap_with_spin_orbit_eV": 4.47, "least_direct_gap_with_spin_orbit_eV": 4.47, "dimensions_of_bonding": 3, "is_polar": false, "nearest_neighbours_Å": {"K–Cl": 3.09, "K–I": 3.35}, "neighbours": {"K1": "4 Cl (2 at 3.09 and 2 at 3.23 Å) and 2 I at 3.36 Å [KCl₄I₂ octahedron, angles 85 to 95°]", "K2": "5 Cl (1 at 3.10 and 4 at 3.23 Å) and 1 I at 3.35 Å [KCl₅I octahedron]", "I": "6 K (2 at 3.35 and 4 at 3.36 Å)", "Cl1": "6 K (4 at 3.09 and 2 at 3.10 Å)", "Cl2": "6 K at 3.23 Å"}, "lowest_mixture_of_other_formulas": [{"formula": "KCl", "space_group": "Fm-3m", "share_of_atoms": 0.75, "formation_energy_eV_per_atom": -2.288, "structure_is_from": "the Materials Project"}, {"formula": "KI", "space_group": "Fm-3m", "share_of_atoms": 0.25, "formation_energy_eV_per_atom": -1.693, "structure_is_from": "the Materials Project"}], "energy_above_that_mixture_meV_per_atom": 26}, "notes_on_the_results": {"notes": ["The relaxed crystal is itself among the listed phases, one from Alexandria.", "No moments survive from a start with parallel spins.", "The band gap is direct, at Γ."], "on_the_method": {"known_error": "On compounds with a large volume per atom in our tests, it missed measured formation enthalpies by 0.06 eV per atom and volumes by 1.7% on average. Its competing phases and elements may have used any of our builds. Put on one zero, their energies agreed within 0.13 meV per atom in nine of ten, but about one magnetic run in fifty ended in another state."}}, "run_times": {"relaxation_and_ground_state": ["The learned potential PET-MAD, first guess at the structure, which DFT may not use (8 atoms): 11 s on 4 vCPUs (AMD EPYC).", "r²SCAN+rVV10 single point, 3 runs (8 atoms): from 7 s (32 k-points) to 14 s (128 k-points) on 4 vCPUs (Intel Xeon), summing to 33 s.", "r²SCAN+rVV10 relaxation (8 atoms, 32 k-points, 5 steps): 13 s on 4 vCPUs (Intel Xeon).", "r²SCAN+rVV10 single point with band energies, 2 runs (8 atoms, 32 k-points): 10 s (bands at 4 k-points) and 11 s (bands at 63 k-points) on 4 vCPUs (Intel Xeon).", "r²SCAN+rVV10+SOC single point with band energies, 2 runs (8 atoms, 32 k-points): 6 s (bands at 9 k-points) and 11 s (with a search for the band edges over many further k-points) on 16 vCPUs (Intel Xeon).", "Together these used 9.7 vCPU-minutes."]}}